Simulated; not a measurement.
{"molecule": "ScCl2(NHtBu)", "what": "The cross section and rate for the ionisation of (tert-butylamido)dichloroscandium by electrons, with its polarisability, in the gas", "formula": "C4H10Cl2NSc", "ligands": {"NHtBu": "tert-butylamido"}, "about": "Each species is calculated as one molecule in vacuum, in its lowest form found. Molecules are chosen to fill series, and some have never been made.", "series": ["The ions of MCl2(NHtBu), in the gas", "The ions of ScCl2X, in the gas"], "method": {"structure": "The lowest form found of the neutral, a singlet, from starts that the learned potential OrbMol-v2 proposed. It was relaxed in ωB97X-D3(BJ), in PySCF.", "cross_section": "The binary-encounter-Bethe (BEB) model of Kim and Rudd (Phys. Rev. A 50, 3954), a formula with no fitted constant, on the binding and kinetic energies of Hartree–Fock orbitals from PySCF 2.15.1. Those are in def2-TZVP. The level with the largest share (99%) of the orbital that ωB97X-D3(BJ)'s ion lacks is moved to ωB97M-V's vertical ionisation energy, as is any that lies above that, and the others keep Hartree–Fock's energies, which are often too deep. The rates depend strongly on those levels, so they're rougher than the peak. It's the total over all the ions that a collision gives, but leaves out excitation followed by autoionisation. Orbitals of like energies are listed together. Atoms beyond Ne have that basis uncontracted, and SBKJC core potentials, after Huo and Kim (Chem. Phys. Lett. 319, 576). Ionisation from those cores is left out.", "on_G₀W₀'s_levels": "The same sum, on ωB97X-D3(BJ)'s orbitals in that basis, with their binding energies from PySCF's G₀W₀ (density-fitted, by analytic continuation), and with no level moved. Each estimates a band of the photoelectron spectrum, without spin–orbit coupling, though beyond about 20 eV a real band often breaks up into satellites. Levels that DFT puts deeper than 40 eV only keep DFT's energies, and are marked so. A level's make-up is Löwdin's, in the free atoms' orbitals.", "dipole_and_polarisability": "ωB97M-V without its VV10 term, in PySCF, with all electrons in x2c-TZVPPall and diffuse functions. The polarisability is the electronic part alone, from the dipole in small static fields."}, "checks_against_measurements": ["On 1 measured peak cross section of a transition metal's compound, BEB on Hartree–Fock's levels is off by 0.30 Å² (2.0%), but that is too few to judge. BEB on G₀W₀'s levels is off by 9.7%.", "The rates, and the cross sections away from the peak, aren't checked.", "On 23 measured first photoelectron bands of transition metals' compounds (mostly closed shells), G₀W₀ is off by a mean of 0.25 eV (2.6%) and at most 0.7 eV, which passes the limit of 5% that was set beforehand. Their deeper levels aren't checked.", "On 16 measured polarisabilities (of hydrides, halides, three metallocenes and OsO4), ωB97M-V is off by a mean of 0.31 Å³ (3.6%), which passes the limit of 6% that was set beforehand, as do its trends. It had no case like this one, so this counts as unchecked."], "vertical_ionisation_energy_eV": {"ωB97M-V": 9.15, "PBE0-D3(BJ)": 8.97, "r²SCAN-D4": 8.91, "B2GP-PLYP-D3(BJ)": 9.17, "CCSD(T)": 9.25}, "Hartree–Fock_orbitals_[binding_eV,kinetic_eV,electrons]": [[10.4, 41.3, 2, "moved to the ionisation energy"], [12.1, 24.1, 2], [12.4, 22.3, 4], [12.4, 26.8, 2], [12.6, 35.2, 2], [13.0, 27.2, 2], [13.4, 32.6, 4], [13.8, 30.2, 2], [14.2, 28.3, 2], [14.5, 31.9, 2], [15.0, 26.8, 2], [15.5, 28.9, 2], [16.7, 26.5, 2], [16.9, 29.2, 2], [17.6, 29.6, 2], [20.6, 37.6, 2], [25.6, 34.7, 4], [27.8, 42.7, 2], [28.5, 15.7, 4], [32.1, 43.3, 2], [45.5, 56.7, 6], [73.1, 32.5, 2], [305.8, 435.9, 8], [422.7, 601.9, 2]], "BEB_cross_section_Å²": {"10 eV": 0.118, "12 eV": 0.404, "15 eV": 2.49, "20 eV": 7.54, "30 eV": 14.6, "50 eV": 20.5, "70 eV": 21.8, "100 eV": 21.2, "200 eV": 16.8, "500 eV": 9.84, "1000 eV": 5.96}, "its_peak": {"eV": 74, "Å²": 21.8}, "BEB_rate_coefficient_for_Maxwellian_electrons_m³_per_s": {"kT = 2 eV": {"value": 4e-16, "with_the_methods'_highest_and_lowest_ionisation_energies": [3.8e-16, 4.3e-16]}, "kT = 3 eV": {"value": 3.6e-15, "with_the_methods'_highest_and_lowest_ionisation_energies": [3.6e-15, 3.7e-15]}, "kT = 5 eV": {"value": 2.6e-14, "with_the_methods'_highest_and_lowest_ionisation_energies": [2.6e-14, 2.6e-14]}, "kT = 10 eV": {"value": 1.4e-13, "with_the_methods'_highest_and_lowest_ionisation_energies": [1.4e-13, 1.5e-13]}}, "on_G₀W₀'s_levels": {"G₀W₀_levels_[binding_eV,kinetic_eV,electrons,make-up]": [[9.4, 43.9, 2, "67% N 2p"], [11.3, 24.2, 2, "92% Cl 3p"], [11.5, 29.8, 2, "68% Cl 3p"], [11.6, 22.9, 4, "91% Cl 3p"], [11.7, 35.8, 2, "39% C 2p, 27% Cl 3p"], [12.1, 28.6, 2, "87% Cl 3p"], [12.5, 30.7, 2, "59% Cl 3p"], [12.5, 33.7, 2, "63% C 2p, 27% H 1s"], [12.8, 33.2, 2, "29% C 2p, 28% Cl 3p"], [13.5, 29.0, 2, "56% C 2p, 42% H 1s"], [13.5, 33.1, 2, "43% C 2p, 32% H 1s"], [14.4, 28.5, 4, "54% C 2p, 32% H 1s"], [15.6, 28.5, 4, "62% C 2p, 24% H 1s"], [16.3, 30.2, 2, "52% C 2p, 22% H 1s"], [18.6, 38.6, 2, "27% H 1s, 24% C 2p"], [22.7, 35.5, 4, "47% C 2s, 32% H 1s"], [23.8, 15.9, 4, "89% Cl 3s"], [24.1, 43.7, 2, "30% C 2s, 25% N 2s"], [27.4, 43.7, 2, "37% C 2s, 31% N 2s"], [39.6, 56.1, 6, "98% Sc 3p"], [62.6, 32.2, 2, "98% Sc 3s", "DFT's"], [279.9, 435.5, 8, "99% C 1s", "DFT's"], [391.8, 601.4, 2, "100% N 1s", "DFT's"]], "BEB_cross_section_Å²": {"10 eV": 0.0679, "12 eV": 0.559, "15 eV": 3.56, "20 eV": 9.32, "30 eV": 17.2, "50 eV": 23.3, "70 eV": 24.5, "100 eV": 23.7, "200 eV": 18.6, "500 eV": 10.8, "1000 eV": 6.52}, "its_peak": {"eV": 72, "Å²": 24.5}, "BEB_rate_coefficient_for_Maxwellian_electrons_m³_per_s": {"kT = 2 eV": 5.1e-16, "kT = 3 eV": 4.7e-15, "kT = 5 eV": 3.2e-14, "kT = 10 eV": 1.7e-13}, "agreement": "Its first level, at 9.44 eV, is 3% above ωB97M-V's vertical ionisation energy. Its peak is 13% above that on Hartree–Fock's levels, and its rate at kT = 3 eV is 29% above theirs."}, "in_ωB97M-V": {"dipole_moment_D": 3.5, "mean_polarisability_Å³": 18.1}, "atoms_in_ωB97X-D3(BJ)_Å": "Sc 0.000 0.000 0.000; Cl -1.028 -1.451 1.475; Cl 2.210 0.642 0.120; C -2.201 0.211 -3.511; C -2.261 0.793 -2.092; C -2.808 2.227 -2.136; C -3.157 -0.080 -1.208; N -0.912 0.802 -1.508; H -1.811 -0.819 -3.490; H -3.200 0.195 -3.976; H -1.538 0.815 -4.152; H -3.820 2.252 -2.570; H -2.854 2.654 -1.121; H -2.159 2.873 -2.750; H -4.183 -0.114 -1.607; H -2.780 -1.114 -1.158; H -3.207 0.316 -0.181; H -0.298 1.396 -2.065", "run_times": ["ωB97X-D3(BJ) relaxations of a neutral species, with its vibrations, and its single points in four functionals and with spin–orbit coupling, and its ions at that structure, its Hartree–Fock orbitals and its dipole in small fields, in PySCF (18 atoms): 1,265 s on 8 vCPUs (AMD EPYC).", "ωB97X-D3(BJ) single points of a neutral and its cation, with the neutral's Hartree–Fock orbitals and G0W0 levels, in PySCF (18 atoms): 161 s on 8 vCPUs (Intel Xeon)."]}